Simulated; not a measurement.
{"formula": "CoSe2", "space_group": "Pnnm", "property": "surface energy and work function", "of": {"face": "(1 2 0)", "termination": "half a plane of Co, with 2 Se at 1.15 Å beneath it as cut"}, "method": {"name": "r²SCAN on a slab", "program": "dft", "known_error": "In our r²SCAN tests on four faces of Fe and Ni, work functions were 0.25 to 1.0 eV too low, and Fe's mean surface energy matched measurement; other magnets' are untested."}, "notes": ["Those differ slightly, which adds to the error of any difference between the runs, and can by itself fail a check.", "The slab was started in the crystal's magnetic order, and no other was tried at the face.", "The surface stress is rough: in our test on one face of a metal, it went from 0.8 to 1.9 N/m with the mesh and the thickness.", "The moments are sizes, for each element's outermost atoms, however deep those lie. Each is within a sphere whose radius is about 0.4 of its atom's shortest bond, so a change in that bond at the face changes the value by that alone.", "The cut leaves half of one plane on each side, and a face that ends in a whole plane can have very different values.", "The cut breaks 12.0 Co–Se (2.42 to 2.44 Å) and 2.4 Se–Se (2.48 Å) bonds per nm², for the two new faces together.", "The slab is bare and stoichiometric. A learned potential (PET-OMat) chose its cut and starting positions, from which r²SCAN relaxed it. A reconstruction may have been missed, and no other thickness was tried.", "The remaining notes are on the crystal's structure and ground state.", "Without a U, r²SCAN can turn an insulating sulfide or selenide with moments into a metal, as r²SCAN did GaV₄S₈ in our tests, though most such metals had no gap in HSE06 either.", "r²SCAN can give a metal moments that are too large, or that the real one lacks, and can choose the wrong order."], "caution": "Some of these results are doubtful; see the notes after them.", "values": {"surface_energy_J_per_m2": 0.51, "work_function_eV": 5.3, "tensile_surface_stress_averaged_over_directions_N_per_m": 1.5, "outer_atoms_move_out_from_slab_middle_A": {"Co": -1.77}, "moment_within_spheres_of_topmost_atoms_μB": {"Co": 0.31}, "their_moment_within_spheres_in_the_crystal_μB": {"Co": 1.12}}, "structure": {"cell": {"a": 4.859, "b": 5.875, "c": 3.659}, "sites": [["Co", "2a", 0, 0, 0], ["Se", "4g", 0.2055, 0.3749, 0]], "relaxed_in": "r²SCAN", "starting_structure": "a calculated one from the Materials Project", "slab": {"atoms": 60, "thickness_A": 12.6, "surface_cell": {"a": 7.32, "b": 11.36, "gamma": 90.0}}}, "ground_state": {"method": "r²SCAN", "program": "dft", "energy_above_hull_meV_per_atom": 0, "magnetic_order": "ferromagnetic"}, "notes_on_the_results": {"notes": ["Relaxing forms new Co–Se bonds of 2.19 Å in place of severed ones.", "It moves Co atoms by up to 1.8 Å, so the values are of a face that has rearranged, and may no longer end as it was cut."]}, "run_times": {"this_property": ["The learned potential PET-OMat, first guess at the structure, which DFT may not use (6 atoms): 8 s on 4 vCPUs (AMD EPYC).", "The learned potential PET-OMat, screening and relaxations of candidate slabs, 3 runs (at most 96 atoms): from 18 s (1 face) to 2.9 min (13 faces) on 16 vCPUs, summing to 3.7 min.", "r²SCAN relaxation in a fixed cell, 6 runs (spin-polarised, cell with vacuum): from 39 s (18 atoms, 50 k-points, 5 steps) to 5.3 min (60 atoms, 20 k-points, 6 steps) on 16 vCPUs (AMD EPYC), summing to 12 min.", "r²SCAN single point, 8 runs (spin-polarised): from 21 s (6 atoms, 2,160 k-points) to 3.5 min (60 atoms, 40 k-points, cell with vacuum) on 16 vCPUs (AMD EPYC), summing to 10 min.", "r²SCAN single point (36 atoms, 64 k-points, spin-polarised, cell with vacuum): 22 min on 16 vCPUs (AMD EPYC).", "Together these used 13 vCPU-hours.", "These runs were for 5 cuts of its faces together."]}}